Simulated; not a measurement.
{"material": "amorphous Al₀.₅Si₀.₅O₀.₃₉N₀.₉₁ on GaN", "family": "amorphous insulators on GaN and silicon carbide", "design": {"channel": "GaN", "host": "Si", "guest": "Al", "share": 0.5, "nitrogen": 0.7}, "what": "one periodic stack of amorphous Al₀.₅Si₀.₅O₀.₃₉N₀.₉₁ and GaN(0001), with two interfaces", "formula": "Al31Ga120H18N181O26Si31", "method": "Quenched from the melt with the learned potential PET-MAD, and partly relaxed in r²SCAN with the channel's inner planes held. The barriers use this stack's line-up, HSE06 edges for the channel, and dielectric-dependent PBE0 edges for the vibrating glass. The channel is two mirrored halves, whose backs are capped with hydrogen and face each other across a gap.", "check_against_measurements": {"summary": "Barriers for holes were compared with 18 photoemission values from three groups, mostly of simple oxides on GaN. A change of insulator within one group's values was 0.63 eV off, against 1.03 eV for predicting no change, but among the metal oxides alone it was hardly better than predicting no change. Barriers for electrons failed the same check (1.6 eV off, no better than no change), and oxynitrides, the interface's own dipole and the other properties are unchecked.", "properties": {"barrier for holes": {"bar": "missed, with an error in a change of 0.63 eV, where 0.5 was allowed and predicting no change gives 1.03", "least_change_taken_as_resolved": "0.65 eV"}}, "failed": {"barrier for electrons": "an error in a change of 1.63 eV, against a bar of 0.50 and 1.60 for predicting no change"}}, "known_limit": "Against 12 measured cases on GaN and SiC, ten of this method's conduction edges were within about 0.8 eV, as often high as low. MgO's was about 3 eV too low, and that of an oxide of Al and Ti 1.5 eV too high. So a change in the barrier for electrons between insulators was no better than predicting none.", "caveats": ["By our own rule, a cell is partly crystallised if its cations' strongest Bragg peak is over half a perfect crystal's. Glassy ones have 0.15 to 0.4 of it, and some lie between.", "The hybrid's gaps of these glasses can miss those of real films by about 2 eV either way. Silica's is 9.9 eV against a measured 8.9 (Afanas'ev and Stesmans, 2000), and MgO's barriers on GaN are 2.3 eV for holes and 0.1 for electrons, against a measured 1.2 and 2.8 (Supardan and colleagues, 2019)."], "against_photoemission": "This very pair wasn't compared. In the check's Si₃N₄ on GaN, the barrier for holes is 0.53 eV above one group's measured value. Nitrogen moves the valence edge, and this design may miss by another amount.", "quench_ps": 13.8, "partly_crystallised": false, "strongest_bragg_peak_of_the_cations": 0.256, "barriers_ev": {"electrons": 1.515, "holes": 0.242}, "r2scan_gap_at_one_k_point_ev": 1.029, "largest_force_left_ev_angstrom": 0.044, "structure_from_learned_potential": {"lattice_angstrom": [[9.567, 5.524, 0.0], [-9.567, 5.524, 0.0], [0.0, 0.0, 47.976]], "sites_fractional": [["Ga", 0.9868, 0.4952, 0.5834], ["Ga", 0.1671, 0.8361, 0.5845], ["Ga", 0.9928, 0.9932, 0.582], ["Ga", 0.1487, 0.3355, 0.5879], ["Ga", 0.3317, 0.6615, 0.5908], ["Ga", 0.3414, 0.1745, 0.5827], ["Ga", 0.4976, 0.4965, 0.5843], ["Ga", 0.6796, 0.8378, 0.5873], ["Ga", 0.499, 0.9986, 0.588], ["Ga", 0.6852, 0.338, 0.5825], ["Ga", 0.8254, 0.6613, 0.5846], ["Ga", 0.8313, 0.1603, 0.5806], ["N", 0.1649, 0.6636, 0.5741], ["N", 0.3372, 0.0018, 0.5707], ["N", 0.1621, 0.1686, 0.5744], ["N", 0.3263, 0.4949, 0.5735], ["N", 0.5028, 0.831, 0.5757], ["N", 0.5118, 0.3389, 0.5702], ["N", 0.6623, 0.6668, 0.5722], ["N", 0.8324, 0.9957, 0.5684], ["N", 0.6616, 0.1608, 0.5713], ["N", 0.8325, 0.5097, 0.5677], ["N", 0.9939, 0.8279, 0.5716], ["N", 0.9938, 0.3332, 0.5689], ["Ga", 0.1671, 0.6659, 0.5321], ["Ga", 0.3348, 0.0001, 0.5307], ["Ga", 0.1661, 0.1682, 0.5314], ["Ga", 0.3316, 0.4997, 0.5321], ["Ga", 0.5003, 0.8327, 0.5328], ["Ga", 0.5023, 0.3349, 0.5301], ["Ga", 0.6663, 0.667, 0.5311], ["Ga", 0.8325, 0.9987, 0.529], ["Ga", 0.6644, 0.1652, 0.5304], ["Ga", 0.8333, 0.5014, 0.5287], ["Ga", 0.9991, 0.8315, 0.5305], ["Ga", 0.0003, 0.3338, 0.5296], ["N", 0.0, 0.5, 0.5174], ["N", 0.1667, 0.8333, 0.5174], ["N", 0.0, 0.0, 0.5174], ["N", 0.1667, 0.3333, 0.5174], ["N", 0.3333, 0.6667, 0.5174], ["N", 0.3333, 0.1667, 0.5174], ["N", 0.5, 0.5, 0.5174], ["N", 0.6667, 0.8333, 0.5174], ["N", 0.5, 0.0, 0.5174], ["N", 0.6667, 0.3333, 0.5174], ["N", 0.8333, 0.6667, 0.5174], ["N", 0.8333, 0.1667, 0.5174], ["Ga", 0.0, 0.5, 0.4766], ["Ga", 0.1667, 0.8333, 0.4766], ["Ga", 0.0, 0.0, 0.4766], ["Ga", 0.1667, 0.3333, 0.4766], ["Ga", 0.3333, 0.6667, 0.4766], ["Ga", 0.3333, 0.1667, 0.4766], ["Ga", 0.5, 0.5, 0.4766], ["Ga", 0.6667, 0.8333, 0.4766], ["Ga", 0.5, 0.0, 0.4766], ["Ga", 0.6667, 0.3333, 0.4766], ["Ga", 0.8333, 0.6667, 0.4766], ["Ga", 0.8333, 0.1667, 0.4766], ["N", 0.1667, 0.6667, 0.4632], ["N", 0.3333, 1.0, 0.4632], ["N", 0.1667, 0.1667, 0.4632], ["N", 0.3333, 0.5, 0.4632], ["N", 0.5, 0.8333, 0.4632], ["N", 0.5, 0.3333, 0.4632], ["N", 0.6667, 0.6667, 0.4632], ["N", 0.8333, 1.0, 0.4632], ["N", 0.6667, 0.1667, 0.4632], ["N", 0.8333, 0.5, 0.4632], ["N", 0.0, 0.8333, 0.4632], ["N", 1.0, 0.3333, 0.4632], ["Ga", 0.1667, 0.6667, 0.4224], ["Ga", 0.3333, 1.0, 0.4224], ["Ga", 0.1667, 0.1667, 0.4224], ["Ga", 0.3333, 0.5, 0.4224], ["Ga", 0.5, 0.8333, 0.4224], ["Ga", 0.5, 0.3333, 0.4224], ["Ga", 0.6667, 0.6667, 0.4224], ["Ga", 0.8333, 1.0, 0.4224], ["Ga", 0.6667, 0.1667, 0.4224], ["Ga", 0.8333, 0.5, 0.4224], ["Ga", 0.0, 0.8333, 0.4224], ["Ga", 1.0, 0.3333, 0.4224], ["N", 0.0, 0.5, 0.4091], ["N", 0.1667, 0.8333, 0.4091], ["N", 0.0, 0.0, 0.4091], ["N", 0.1667, 0.3333, 0.4091], ["N", 0.3333, 0.6667, 0.4091], ["N", 0.3333, 0.1667, 0.4091], ["N", 0.5, 0.5, 0.4091], ["N", 0.6667, 0.8333, 0.4091], ["N", 0.5, 0.0, 0.4091], ["N", 0.6667, 0.3333, 0.4091], ["N", 0.8333, 0.6667, 0.4091], ["N", 0.8333, 0.1667, 0.4091], ["Ga", 0.0, 0.5, 0.3683], ["Ga", 0.1667, 0.8333, 0.3683], ["Ga", 0.0, 0.0, 0.3683], ["Ga", 0.1667, 0.3333, 0.3683], ["Ga", 0.3333, 0.6667, 0.3683], ["Ga", 0.3333, 0.1667, 0.3683], ["Ga", 0.5, 0.5, 0.3683], ["Ga", 0.6667, 0.8333, 0.3683], ["Ga", 0.5, 0.0, 0.3683], ["Ga", 0.6667, 0.3333, 0.3683], ["Ga", 0.8333, 0.6667, 0.3683], ["Ga", 0.8333, 0.1667, 0.3683], ["N", 0.1667, 0.6667, 0.3549], ["N", 0.3333, 1.0, 0.3549], ["N", 0.1667, 0.1667, 0.3549], ["N", 0.3333, 0.5, 0.3549], ["N", 0.5, 0.8333, 0.3549], ["N", 0.5, 0.3333, 0.3549], ["N", 0.6667, 0.6667, 0.3549], ["N", 0.8333, 1.0, 0.3549], ["N", 0.6667, 0.1667, 0.3549], ["N", 0.8333, 0.5, 0.3549], ["N", 0.0, 0.8333, 0.3549], ["N", 1.0, 0.3333, 0.3549], ["H", 0.3333, 1.0, 0.3337], ["H", 0.1667, 0.1667, 0.3337], ["H", 0.3333, 0.5, 0.3337], ["H", 0.5, 0.8333, 0.3337], ["H", 0.6667, 0.6667, 0.3337], ["H", 0.6667, 0.1667, 0.3337], ["H", 0.8333, 0.5, 0.3337], ["H", 0.0, 0.8333, 0.3337], ["H", 1.0, 0.3333, 0.3337], ["Ga", 0.9991, 0.5072, 0.0023], ["Ga", 0.176, 0.8393, 0.9992], ["Ga", 0.0032, 0.0016, 0.9994], ["Ga", 0.1613, 0.3293, 0.9976], ["Ga", 0.3387, 0.665, 0.9953], ["Ga", 0.3421, 0.1707, 0.9979], ["Ga", 0.5044, 0.5016, 0.0068], ["Ga", 0.6694, 0.8337, 0.998], ["Ga", 0.5067, 0.9966, 0.0064], ["Ga", 0.6674, 0.3344, 0.9981], ["Ga", 0.8377, 0.6702, 0.0], ["Ga", 0.8358, 0.1684, 0.9986], ["N", 0.1764, 0.6712, 0.0125], ["N", 0.3397, 0.0053, 0.0143], ["N", 0.1724, 0.1691, 0.0119], ["N", 0.3318, 0.4964, 0.0113], ["N", 0.5004, 0.8227, 0.0142], ["N", 0.5014, 0.3333, 0.0138], ["N", 0.6687, 0.67, 0.0142], ["N", 0.8358, 0.0017, 0.0128], ["N", 0.6732, 0.1715, 0.0138], ["N", 0.8291, 0.5001, 0.0148], ["N", 0.008, 0.8382, 0.0134], ["N", 0.0003, 0.3354, 0.0133], ["Ga", 0.1691, 0.6683, 0.0534], ["Ga", 0.3326, 0.0005, 0.0545], ["Ga", 0.1677, 0.1671, 0.0532], ["Ga", 0.3308, 0.4998, 0.0538], ["Ga", 0.4997, 0.8295, 0.0543], ["Ga", 0.5001, 0.3311, 0.0547], ["Ga", 0.6689, 0.6691, 0.0549], ["Ga", 0.8336, 0.0005, 0.0535], ["Ga", 0.6696, 0.1694, 0.0544], ["Ga", 0.8322, 0.4998, 0.0545], ["Ga", 0.0014, 0.8342, 0.0538], ["Ga", 0.9997, 0.3331, 0.0538], ["N", 0.0, 0.5, 0.0675], ["N", 0.1667, 0.8333, 0.0675], ["N", 0.0, 0.0, 0.0675], ["N", 0.1667, 0.3333, 0.0675], ["N", 0.3333, 0.6667, 0.0675], ["N", 0.3333, 0.1667, 0.0675], ["N", 0.5, 0.5, 0.0675], ["N", 0.6667, 0.8333, 0.0675], ["N", 0.5, 0.0, 0.0675], ["N", 0.6667, 0.3333, 0.0675], ["N", 0.8333, 0.6667, 0.0675], ["N", 0.8333, 0.1667, 0.0675], ["Ga", 0.0, 0.5, 0.1083], ["Ga", 0.1667, 0.8333, 0.1083], ["Ga", 0.0, 0.0, 0.1083], ["Ga", 0.1667, 0.3333, 0.1083], ["Ga", 0.3333, 0.6667, 0.1083], ["Ga", 0.3333, 0.1667, 0.1083], ["Ga", 0.5, 0.5, 0.1083], ["Ga", 0.6667, 0.8333, 0.1083], ["Ga", 0.5, 0.0, 0.1083], ["Ga", 0.6667, 0.3333, 0.1083], ["Ga", 0.8333, 0.6667, 0.1083], ["Ga", 0.8333, 0.1667, 0.1083], ["N", 0.1667, 0.6667, 0.1216], ["N", 0.3333, 1.0, 0.1216], ["N", 0.1667, 0.1667, 0.1216], ["N", 0.3333, 0.5, 0.1216], ["N", 0.5, 0.8333, 0.1216], ["N", 0.5, 0.3333, 0.1216], ["N", 0.6667, 0.6667, 0.1216], ["N", 0.8333, 1.0, 0.1216], ["N", 0.6667, 0.1667, 0.1216], ["N", 0.8333, 0.5, 0.1216], ["N", 0.0, 0.8333, 0.1216], ["N", 1.0, 0.3333, 0.1216], ["Ga", 0.1667, 0.6667, 0.1624], ["Ga", 0.3333, 1.0, 0.1624], ["Ga", 0.1667, 0.1667, 0.1624], ["Ga", 0.3333, 0.5, 0.1624], ["Ga", 0.5, 0.8333, 0.1624], ["Ga", 0.5, 0.3333, 0.1624], ["Ga", 0.6667, 0.6667, 0.1624], ["Ga", 0.8333, 1.0, 0.1624], ["Ga", 0.6667, 0.1667, 0.1624], ["Ga", 0.8333, 0.5, 0.1624], ["Ga", 0.0, 0.8333, 0.1624], ["Ga", 1.0, 0.3333, 0.1624], ["N", 0.0, 0.5, 0.1757], ["N", 0.1667, 0.8333, 0.1757], ["N", 0.0, 0.0, 0.1757], ["N", 0.1667, 0.3333, 0.1757], ["N", 0.3333, 0.6667, 0.1757], ["N", 0.3333, 0.1667, 0.1757], ["N", 0.5, 0.5, 0.1757], ["N", 0.6667, 0.8333, 0.1757], ["N", 0.5, 0.0, 0.1757], ["N", 0.6667, 0.3333, 0.1757], ["N", 0.8333, 0.6667, 0.1757], ["N", 0.8333, 0.1667, 0.1757], ["Ga", 0.0, 0.5, 0.2165], ["Ga", 0.1667, 0.8333, 0.2165], ["Ga", 0.0, 0.0, 0.2165], ["Ga", 0.1667, 0.3333, 0.2165], ["Ga", 0.3333, 0.6667, 0.2165], ["Ga", 0.3333, 0.1667, 0.2165], ["Ga", 0.5, 0.5, 0.2165], ["Ga", 0.6667, 0.8333, 0.2165], ["Ga", 0.5, 0.0, 0.2165], ["Ga", 0.6667, 0.3333, 0.2165], ["Ga", 0.8333, 0.6667, 0.2165], ["Ga", 0.8333, 0.1667, 0.2165], ["N", 0.1667, 0.6667, 0.2299], ["N", 0.3333, 1.0, 0.2299], ["N", 0.1667, 0.1667, 0.2299], ["N", 0.3333, 0.5, 0.2299], ["N", 0.5, 0.8333, 0.2299], ["N", 0.5, 0.3333, 0.2299], ["N", 0.6667, 0.6667, 0.2299], ["N", 0.8333, 1.0, 0.2299], ["N", 0.6667, 0.1667, 0.2299], ["N", 0.8333, 0.5, 0.2299], ["N", 0.0, 0.8333, 0.2299], ["N", 1.0, 0.3333, 0.2299], ["H", 0.3333, 1.0, 0.2511], ["H", 0.1667, 0.1667, 0.2511], ["H", 0.3333, 0.5, 0.2511], ["H", 0.5, 0.8333, 0.2511], ["H", 0.6667, 0.6667, 0.2511], ["H", 0.6667, 0.1667, 0.2511], ["H", 0.8333, 0.5, 0.2511], ["H", 0.0, 0.8333, 0.2511], ["H", 1.0, 0.3333, 0.2511], ["N", 0.7333, 0.5779, 0.8697], ["N", 0.9716, 0.4825, 0.7216], ["Al", 0.8378, 0.8276, 0.9463], ["O", 0.5565, 0.8922, 0.9176], ["Al", 0.5232, 0.9809, 0.8404], ["N", 0.4872, 0.436, 0.7591], ["N", 0.1274, 0.1009, 0.7049], ["O", 0.6618, 0.7012, 0.6657], ["N", 0.8002, 0.1846, 0.7184], ["O", 0.9027, 0.5703, 0.6697], ["N", 0.9869, 0.5239, 0.9636], ["N", 0.9144, 0.6972, 0.7165], ["Al", 0.0953, 0.2065, 0.7326], ["N", 0.7093, 0.8046, 0.7741], ["N", 0.2294, 0.3827, 0.7242], ["N", 0.3369, 0.3499, 0.8039], ["N", 0.0272, 0.8317, 0.8573], ["N", 0.4647, 0.8301, 0.678], ["Al", 0.7976, 0.4607, 0.6441], ["N", 0.53, 0.3556, 0.9084], ["Al", 0.0402, 0.8528, 0.8948], ["Si", 0.7435, 0.2052, 0.8518], ["O", 0.4594, 0.5955, 0.7089], ["Si", 0.2333, 0.4566, 0.6466], ["O", 0.2989, 0.3775, 0.9118], ["N", 0.9203, 0.2784, 0.8499], ["Al", 0.9742, 0.3669, 0.9474], ["Al", 0.6271, 0.1724, 0.788], ["N", 0.7633, 0.8636, 0.7154], ["Si", 0.7102, 0.9168, 0.8498], ["Si", 0.9433, 0.7152, 0.7513], ["Si", 0.8859, 0.5494, 0.7024], ["N", 0.7789, 0.317, 0.7654], ["N", 0.6892, 0.0413, 0.8688], ["Si", 0.3323, 0.0337, 0.6331], ["N", 0.1802, 0.4725, 0.8291], ["N", 0.0224, 0.5626, 0.8671], ["Al", 0.9591, 0.155, 0.8687], ["N", 0.3596, 0.153, 0.9574], ["Al", 0.8208, 0.5193, 0.9502], ["O", 0.2558, 0.6491, 0.7275], ["Si", 0.3118, 0.7042, 0.6611], ["Si", 0.5574, 0.9811, 0.6578], ["Al", 0.1509, 0.6767, 0.9453], ["Al", 0.6989, 0.4196, 0.8896], ["N", 0.8339, 0.6787, 0.9619], ["N", 0.2604, 0.0412, 0.6662], ["Al", 0.5216, 0.7353, 0.9353], ["N", 0.2117, 0.8631, 0.9585], ["N", 0.3932, 0.1966, 0.6205], ["N", 0.8312, 0.3058, 0.6634], ["Al", 0.9339, 0.6425, 0.847], ["Al", 0.6032, 0.768, 0.6925], ["N", 0.5242, 0.1079, 0.9233], ["Si", 0.565, 0.275, 0.692], ["Si", 0.016, 0.5581, 0.9006], ["O", 0.4107, 0.9461, 0.8675], ["Si", 0.9891, 0.148, 0.9434], ["Al", 0.9071, 0.8423, 0.7004], ["Si", 0.7484, 0.6908, 0.7919], ["N", 0.8659, 0.8155, 0.9088], ["O", 0.5706, 0.3604, 0.6628], ["O", 0.0866, 0.0193, 0.8109], ["Al", 0.3985, 0.9994, 0.9505], ["Si", 0.2239, 0.5294, 0.7961], ["N", 0.2841, 0.3211, 0.6574], ["N", 0.6292, 0.1551, 0.8241], ["N", 0.5614, 0.6247, 0.9109], ["N", 0.7269, 0.0169, 0.6658], ["N", 0.0918, 0.3723, 0.6257], ["Al", 0.6524, 0.4144, 0.7586], ["N", 0.6819, 0.8474, 0.9581], ["Si", 0.853, 0.0305, 0.6402], ["Si", 0.2659, 0.1077, 0.7234], ["O", 0.7929, 0.6201, 0.6255], ["Si", 0.4577, 0.5152, 0.7897], ["Al", 0.2669, 0.3676, 0.8401], ["Al", 0.1735, 0.1928, 0.8987], ["Al", 0.9377, 0.5071, 0.7843], ["Al", 0.0645, 0.0331, 0.7763], ["O", 0.2221, 0.7881, 0.6704], ["N", 0.9994, 0.1587, 0.9081], ["N", 0.9384, 0.0908, 0.7567], ["Al", 0.568, 0.8259, 0.7892], ["O", 0.8483, 0.4884, 0.9133], ["O", 0.6597, 0.7576, 0.8643], ["N", 0.3353, 0.6441, 0.953], ["N", 0.0075, 0.0094, 0.9581], ["O", 0.8694, 0.7648, 0.8156], ["O", 0.1594, 0.2294, 0.863], ["N", 0.8862, 0.9906, 0.8469], ["Al", 0.1739, 0.011, 0.9463], ["N", 0.9268, 0.5115, 0.8204], ["O", 0.1694, 0.0296, 0.909], ["O", 0.4326, 0.4605, 0.8631], ["O", 0.0139, 0.0999, 0.6544], ["N", 0.7922, 0.5907, 0.77], ["N", 0.5578, 0.1144, 0.6848], ["N", 0.0624, 0.6792, 0.7636], ["Al", 0.2321, 0.4656, 0.9348], ["Al", 0.7886, 0.1203, 0.7541], ["N", 0.6017, 0.5801, 0.8098], ["Al", 0.1064, 0.8474, 0.6549], ["N", 0.8005, 0.8761, 0.6218], ["O", 0.4975, 0.4785, 0.6225], ["O", 0.3038, 0.986, 0.7222], ["Al", 0.3512, 0.9503, 0.6901], ["Si", 0.9763, 0.9126, 0.8345], ["N", 0.4716, 0.9952, 0.6298], ["Si", 0.8265, 0.898, 0.7485], ["Si", 0.9122, 0.3057, 0.6325], ["Si", 0.4321, 0.3384, 0.6403], ["N", 0.6595, 0.3533, 0.9592], ["O", 0.0855, 0.7232, 0.9124], ["N", 0.8435, 0.1434, 0.6186], ["Si", 0.014, 0.4521, 0.8414], ["N", 0.1814, 0.8961, 0.6206], ["O", 0.6954, 0.2843, 0.8731], ["N", 0.3953, 0.6283, 0.7858], ["Si", 0.5232, 0.2537, 0.9368], ["O", 0.6267, 0.0174, 0.7716], ["N", 0.5829, 0.8682, 0.825], ["N", 0.9685, 0.8778, 0.755], ["Si", 0.281, 0.5385, 0.7093], ["N", 0.9425, 0.8312, 0.6642], ["O", 0.5219, 0.9783, 0.9689], ["N", 0.2362, 0.1563, 0.7565], ["N", 0.2288, 0.5412, 0.6767], ["Si", 0.7225, 0.7033, 0.8921], ["Si", 0.1671, 0.1436, 0.6693], ["N", 0.1169, 0.315, 0.958], ["O", 0.5106, 0.2382, 0.7761], ["N", 0.0957, 0.4736, 0.7727], ["Al", 0.5356, 0.0075, 0.8939], ["Al", 0.6626, 0.0069, 0.9463], ["Si", 0.11, 0.5808, 0.7453], ["Si", 0.7947, 0.7499, 0.6449], ["Si", 0.8196, 0.3374, 0.7302], ["Al", 0.6008, 0.5851, 0.8472], ["N", 0.8425, 0.1654, 0.9554], ["O", 0.4235, 0.2619, 0.7109], ["N", 0.7052, 0.3899, 0.7141], ["N", 0.8521, 0.4012, 0.6136], ["Al", 0.4121, 0.4255, 0.7247], ["N", 0.0939, 0.4875, 0.9189], ["Si", 0.3766, 0.2726, 0.7771], ["Si", 0.7533, 0.1651, 0.6842], ["Si", 0.4625, 0.457, 0.8999], ["N", 0.3269, 0.6312, 0.6305]]}, "structure_after_r2scan": {"lattice_angstrom": [[9.567, 5.524, 0.0], [-9.567, 5.524, 0.0], [0.0, 0.0, 47.976]], "sites_fractional": [["Ga", 0.987, 0.4939, 0.5831], ["Ga", 0.1664, 0.8343, 0.5848], ["Ga", 0.9971, 0.9956, 0.5805], ["Ga", 0.1489, 0.3355, 0.5879], ["Ga", 0.3307, 0.6601, 0.5909], ["Ga", 0.3417, 0.1732, 0.5826], ["Ga", 0.4962, 0.4952, 0.5844], ["Ga", 0.6776, 0.8355, 0.5877], ["Ga", 0.4978, 0.9968, 0.5884], ["Ga", 0.6847, 0.3369, 0.5829], ["Ga", 0.8243, 0.6596, 0.5844], ["Ga", 0.8307, 0.158, 0.5808], ["N", 0.1646, 0.6626, 0.5738], ["N", 0.3365, 0.0004, 0.5708], ["N", 0.1646, 0.1699, 0.5737], ["N", 0.326, 0.4946, 0.5734], ["N", 0.502, 0.83, 0.5757], ["N", 0.5119, 0.3384, 0.5704], ["N", 0.6616, 0.6653, 0.5723], ["N", 0.8322, 0.9932, 0.5687], ["N", 0.6613, 0.1598, 0.5715], ["N", 0.8318, 0.5084, 0.5676], ["N", 0.9934, 0.8269, 0.5716], ["N", 0.9931, 0.3312, 0.5689], ["Ga", 0.1673, 0.6658, 0.5321], ["Ga", 0.3349, 0.9999, 0.5308], ["Ga", 0.1669, 0.1689, 0.5311], ["Ga", 0.3315, 0.4997, 0.5321], ["Ga", 0.5001, 0.8326, 0.5329], ["Ga", 0.5027, 0.3351, 0.5303], ["Ga", 0.6661, 0.6669, 0.5312], ["Ga", 0.8321, 0.9985, 0.5291], ["Ga", 0.6642, 0.1651, 0.5306], ["Ga", 0.8332, 0.5012, 0.5287], ["Ga", 0.999, 0.831, 0.5304], ["Ga", 0.0003, 0.3336, 0.5296], ["N", 0.0, 0.5, 0.5174], ["N", 0.1667, 0.8333, 0.5174], ["N", 0.0, 0.0, 0.5174], ["N", 0.1667, 0.3333, 0.5174], ["N", 0.3333, 0.6667, 0.5174], ["N", 0.3333, 0.1667, 0.5174], ["N", 0.5, 0.5, 0.5174], ["N", 0.6667, 0.8333, 0.5174], ["N", 0.5, 0.0, 0.5174], ["N", 0.6667, 0.3333, 0.5174], ["N", 0.8333, 0.6667, 0.5174], ["N", 0.8333, 0.1667, 0.5174], ["Ga", 0.0, 0.5, 0.4766], ["Ga", 0.1667, 0.8333, 0.4766], ["Ga", 0.0, 0.0, 0.4766], ["Ga", 0.1667, 0.3333, 0.4766], ["Ga", 0.3333, 0.6667, 0.4766], ["Ga", 0.3333, 0.1667, 0.4766], ["Ga", 0.5, 0.5, 0.4766], ["Ga", 0.6667, 0.8333, 0.4766], ["Ga", 0.5, 0.0, 0.4766], ["Ga", 0.6667, 0.3333, 0.4766], ["Ga", 0.8333, 0.6667, 0.4766], ["Ga", 0.8333, 0.1667, 0.4766], ["N", 0.1667, 0.6667, 0.4632], ["N", 0.3333, 1.0, 0.4632], ["N", 0.1667, 0.1667, 0.4632], ["N", 0.3333, 0.5, 0.4632], ["N", 0.5, 0.8333, 0.4632], ["N", 0.5, 0.3333, 0.4632], ["N", 0.6667, 0.6667, 0.4632], ["N", 0.8333, 1.0, 0.4632], ["N", 0.6667, 0.1667, 0.4632], ["N", 0.8333, 0.5, 0.4632], ["N", 0.0, 0.8333, 0.4632], ["N", 1.0, 0.3333, 0.4632], ["Ga", 0.1667, 0.6667, 0.4224], ["Ga", 0.3333, 1.0, 0.4224], ["Ga", 0.1667, 0.1667, 0.4224], ["Ga", 0.3333, 0.5, 0.4224], ["Ga", 0.5, 0.8333, 0.4224], ["Ga", 0.5, 0.3333, 0.4224], ["Ga", 0.6667, 0.6667, 0.4224], ["Ga", 0.8333, 1.0, 0.4224], ["Ga", 0.6667, 0.1667, 0.4224], ["Ga", 0.8333, 0.5, 0.4224], ["Ga", 0.0, 0.8333, 0.4224], ["Ga", 1.0, 0.3333, 0.4224], ["N", 0.0, 0.5, 0.4091], ["N", 0.1667, 0.8333, 0.4091], ["N", 0.0, 0.0, 0.4091], ["N", 0.1667, 0.3333, 0.4091], ["N", 0.3333, 0.6667, 0.4091], ["N", 0.3333, 0.1667, 0.4091], ["N", 0.5, 0.5, 0.4091], ["N", 0.6667, 0.8333, 0.4091], ["N", 0.5, 0.0, 0.4091], ["N", 0.6667, 0.3333, 0.4091], ["N", 0.8333, 0.6667, 0.4091], ["N", 0.8333, 0.1667, 0.4091], ["Ga", 0.0, 0.5, 0.3683], ["Ga", 0.1667, 0.8333, 0.3683], ["Ga", 0.0, 0.0, 0.3683], ["Ga", 0.1667, 0.3333, 0.3683], ["Ga", 0.3333, 0.6667, 0.3683], ["Ga", 0.3333, 0.1667, 0.3683], ["Ga", 0.5, 0.5, 0.3683], ["Ga", 0.6667, 0.8333, 0.3683], ["Ga", 0.5, 0.0, 0.3683], ["Ga", 0.6667, 0.3333, 0.3683], ["Ga", 0.8333, 0.6667, 0.3683], ["Ga", 0.8333, 0.1667, 0.3683], ["N", 0.1667, 0.6667, 0.3549], ["N", 0.3333, 1.0, 0.3549], ["N", 0.1667, 0.1667, 0.3549], ["N", 0.3333, 0.5, 0.3549], ["N", 0.5, 0.8333, 0.3549], ["N", 0.5, 0.3333, 0.3549], ["N", 0.6667, 0.6667, 0.3549], ["N", 0.8333, 1.0, 0.3549], ["N", 0.6667, 0.1667, 0.3549], ["N", 0.8333, 0.5, 0.3549], ["N", 0.0, 0.8333, 0.3549], ["N", 1.0, 0.3333, 0.3549], ["H", 0.3333, 1.0, 0.3337], ["H", 0.1667, 0.1667, 0.3337], ["H", 0.3333, 0.5, 0.3337], ["H", 0.5, 0.8333, 0.3337], ["H", 0.6667, 0.6667, 0.3337], ["H", 0.6667, 0.1667, 0.3337], ["H", 0.8333, 0.5, 0.3337], ["H", 0.0, 0.8333, 0.3337], ["H", 1.0, 0.3333, 0.3337], ["Ga", 0.998, 0.5074, 0.0024], ["Ga", 0.1749, 0.8392, 0.9991], ["Ga", 0.0019, 0.0021, 0.9995], ["Ga", 0.16, 0.3298, 0.9977], ["Ga", 0.3383, 0.6655, 0.9954], ["Ga", 0.3412, 0.1704, 0.998], ["Ga", 0.5042, 0.502, 0.0065], ["Ga", 0.6683, 0.8351, 0.9979], ["Ga", 0.5054, 0.9969, 0.0066], ["Ga", 0.6668, 0.3354, 0.9985], ["Ga", 0.8364, 0.6708, 0.0001], ["Ga", 0.8347, 0.1688, 0.9985], ["N", 0.1758, 0.6717, 0.0125], ["N", 0.3385, 0.0051, 0.0144], ["N", 0.1718, 0.1697, 0.012], ["N", 0.3312, 0.4967, 0.0114], ["N", 0.4997, 0.8232, 0.0143], ["N", 0.5003, 0.3334, 0.0139], ["N", 0.6678, 0.671, 0.0141], ["N", 0.8352, 0.0026, 0.0129], ["N", 0.6724, 0.1718, 0.0138], ["N", 0.8284, 0.501, 0.015], ["N", 0.0076, 0.8389, 0.0134], ["N", 0.9992, 0.3356, 0.0134], ["Ga", 0.1691, 0.6684, 0.0534], ["Ga", 0.3323, 0.0005, 0.0545], ["Ga", 0.1675, 0.1672, 0.0531], ["Ga", 0.3307, 0.4998, 0.0536], ["Ga", 0.4997, 0.8294, 0.0543], ["Ga", 0.5, 0.3312, 0.0546], ["Ga", 0.6687, 0.6693, 0.0547], ["Ga", 0.8335, 0.0006, 0.0535], ["Ga", 0.6697, 0.1694, 0.0543], ["Ga", 0.8321, 0.5, 0.0545], ["Ga", 0.0015, 0.8344, 0.0537], ["Ga", 0.9992, 0.3329, 0.0538], ["N", 0.0, 0.5, 0.0675], ["N", 0.1667, 0.8333, 0.0675], ["N", 0.0, 0.0, 0.0675], ["N", 0.1667, 0.3333, 0.0675], ["N", 0.3333, 0.6667, 0.0675], ["N", 0.3333, 0.1667, 0.0675], ["N", 0.5, 0.5, 0.0675], ["N", 0.6667, 0.8333, 0.0675], ["N", 0.5, 0.0, 0.0675], ["N", 0.6667, 0.3333, 0.0675], ["N", 0.8333, 0.6667, 0.0675], ["N", 0.8333, 0.1667, 0.0675], ["Ga", 0.0, 0.5, 0.1083], ["Ga", 0.1667, 0.8333, 0.1083], ["Ga", 0.0, 0.0, 0.1083], ["Ga", 0.1667, 0.3333, 0.1083], ["Ga", 0.3333, 0.6667, 0.1083], ["Ga", 0.3333, 0.1667, 0.1083], ["Ga", 0.5, 0.5, 0.1083], ["Ga", 0.6667, 0.8333, 0.1083], ["Ga", 0.5, 0.0, 0.1083], ["Ga", 0.6667, 0.3333, 0.1083], ["Ga", 0.8333, 0.6667, 0.1083], ["Ga", 0.8333, 0.1667, 0.1083], ["N", 0.1667, 0.6667, 0.1216], ["N", 0.3333, 1.0, 0.1216], ["N", 0.1667, 0.1667, 0.1216], ["N", 0.3333, 0.5, 0.1216], ["N", 0.5, 0.8333, 0.1216], ["N", 0.5, 0.3333, 0.1216], ["N", 0.6667, 0.6667, 0.1216], ["N", 0.8333, 1.0, 0.1216], ["N", 0.6667, 0.1667, 0.1216], ["N", 0.8333, 0.5, 0.1216], ["N", 0.0, 0.8333, 0.1216], ["N", 1.0, 0.3333, 0.1216], ["Ga", 0.1667, 0.6667, 0.1624], ["Ga", 0.3333, 1.0, 0.1624], ["Ga", 0.1667, 0.1667, 0.1624], ["Ga", 0.3333, 0.5, 0.1624], ["Ga", 0.5, 0.8333, 0.1624], ["Ga", 0.5, 0.3333, 0.1624], ["Ga", 0.6667, 0.6667, 0.1624], ["Ga", 0.8333, 1.0, 0.1624], ["Ga", 0.6667, 0.1667, 0.1624], ["Ga", 0.8333, 0.5, 0.1624], ["Ga", 0.0, 0.8333, 0.1624], ["Ga", 1.0, 0.3333, 0.1624], ["N", 0.0, 0.5, 0.1757], ["N", 0.1667, 0.8333, 0.1757], ["N", 0.0, 0.0, 0.1757], ["N", 0.1667, 0.3333, 0.1757], ["N", 0.3333, 0.6667, 0.1757], ["N", 0.3333, 0.1667, 0.1757], ["N", 0.5, 0.5, 0.1757], ["N", 0.6667, 0.8333, 0.1757], ["N", 0.5, 0.0, 0.1757], ["N", 0.6667, 0.3333, 0.1757], ["N", 0.8333, 0.6667, 0.1757], ["N", 0.8333, 0.1667, 0.1757], ["Ga", 0.0, 0.5, 0.2165], ["Ga", 0.1667, 0.8333, 0.2165], ["Ga", 0.0, 0.0, 0.2165], ["Ga", 0.1667, 0.3333, 0.2165], ["Ga", 0.3333, 0.6667, 0.2165], ["Ga", 0.3333, 0.1667, 0.2165], ["Ga", 0.5, 0.5, 0.2165], ["Ga", 0.6667, 0.8333, 0.2165], ["Ga", 0.5, 0.0, 0.2165], ["Ga", 0.6667, 0.3333, 0.2165], ["Ga", 0.8333, 0.6667, 0.2165], ["Ga", 0.8333, 0.1667, 0.2165], ["N", 0.1667, 0.6667, 0.2299], ["N", 0.3333, 1.0, 0.2299], ["N", 0.1667, 0.1667, 0.2299], ["N", 0.3333, 0.5, 0.2299], ["N", 0.5, 0.8333, 0.2299], ["N", 0.5, 0.3333, 0.2299], ["N", 0.6667, 0.6667, 0.2299], ["N", 0.8333, 1.0, 0.2299], ["N", 0.6667, 0.1667, 0.2299], ["N", 0.8333, 0.5, 0.2299], ["N", 0.0, 0.8333, 0.2299], ["N", 1.0, 0.3333, 0.2299], ["H", 0.3333, 1.0, 0.2511], ["H", 0.1667, 0.1667, 0.2511], ["H", 0.3333, 0.5, 0.2511], ["H", 0.5, 0.8333, 0.2511], ["H", 0.6667, 0.6667, 0.2511], ["H", 0.6667, 0.1667, 0.2511], ["H", 0.8333, 0.5, 0.2511], ["H", 0.0, 0.8333, 0.2511], ["H", 1.0, 0.3333, 0.2511], ["N", 0.731, 0.5784, 0.8703], ["N", 0.9646, 0.4748, 0.7219], ["Al", 0.8347, 0.8285, 0.9463], ["O", 0.5515, 0.8906, 0.9176], ["Al", 0.5206, 0.9809, 0.8409], ["N", 0.4818, 0.4306, 0.761], ["N", 0.1355, 0.1133, 0.7052], ["O", 0.6799, 0.6992, 0.6712], ["N", 0.7885, 0.182, 0.7186], ["O", 0.9182, 0.5755, 0.6694], ["N", 0.9843, 0.5246, 0.9639], ["N", 0.8857, 0.6774, 0.7166], ["Al", 0.0924, 0.2042, 0.7331], ["N", 0.7065, 0.8048, 0.7749], ["N", 0.2279, 0.3818, 0.7262], ["N", 0.329, 0.3493, 0.8051], ["N", 0.0279, 0.8338, 0.8577], ["N", 0.4689, 0.8199, 0.6768], ["Al", 0.8093, 0.4627, 0.6444], ["N", 0.5286, 0.3549, 0.9087], ["Al", 0.0372, 0.8535, 0.895], ["Si", 0.7419, 0.2052, 0.852], ["O", 0.4542, 0.5905, 0.7098], ["Si", 0.2315, 0.4523, 0.6467], ["O", 0.297, 0.3758, 0.9124], ["N", 0.9185, 0.2797, 0.8502], ["Al", 0.9723, 0.3685, 0.9473], ["Al", 0.6251, 0.1686, 0.7882], ["N", 0.7475, 0.8566, 0.7169], ["Si", 0.7069, 0.9163, 0.8503], ["Si", 0.9318, 0.7078, 0.7508], ["Si", 0.8799, 0.5393, 0.7017], ["N", 0.7622, 0.3256, 0.7658], ["N", 0.6862, 0.0413, 0.869], ["Si", 0.3288, 0.03, 0.633], ["N", 0.1769, 0.4748, 0.8297], ["N", 0.02, 0.5636, 0.8674], ["Al", 0.9563, 0.1559, 0.8689], ["N", 0.3593, 0.1521, 0.9575], ["Al", 0.8192, 0.5211, 0.9504], ["O", 0.249, 0.6442, 0.7275], ["Si", 0.3108, 0.7003, 0.6615], ["Si", 0.5538, 0.9758, 0.6583], ["Al", 0.1497, 0.6753, 0.9451], ["Al", 0.698, 0.4195, 0.8898], ["N", 0.8314, 0.6802, 0.9621], ["N", 0.2552, 0.0384, 0.666], ["Al", 0.5197, 0.7363, 0.9356], ["N", 0.2103, 0.8631, 0.9585], ["N", 0.3903, 0.1932, 0.6204], ["N", 0.8282, 0.3053, 0.6625], ["Al", 0.9314, 0.6446, 0.8474], ["Al", 0.5892, 0.7603, 0.6941], ["N", 0.5303, 0.1101, 0.9244], ["Si", 0.5605, 0.2735, 0.6913], ["Si", 0.0136, 0.56, 0.9008], ["O", 0.409, 0.9494, 0.8681], ["Si", 0.987, 0.1491, 0.9437], ["Al", 0.8456, 0.7905, 0.6964], ["Si", 0.7454, 0.6933, 0.7932], ["N", 0.8635, 0.8168, 0.9089], ["O", 0.5588, 0.3552, 0.6625], ["O", 0.0817, 0.0176, 0.8111], ["Al", 0.3972, 0.9993, 0.9505], ["Si", 0.2175, 0.5269, 0.7965], ["N", 0.2785, 0.3165, 0.6569], ["N", 0.6295, 0.154, 0.8242], ["N", 0.5592, 0.6234, 0.9116], ["N", 0.7253, 0.0206, 0.6662], ["N", 0.0905, 0.368, 0.6256], ["Al", 0.6459, 0.4133, 0.7669], ["N", 0.6802, 0.8502, 0.9581], ["Si", 0.8473, 0.0261, 0.6411], ["Si", 0.2639, 0.1101, 0.7242], ["O", 0.7896, 0.6153, 0.6255], ["Si", 0.4511, 0.5127, 0.7909], ["Al", 0.262, 0.3691, 0.841], ["Al", 0.1703, 0.1927, 0.8989], ["Al", 0.9335, 0.5121, 0.7846], ["Al", 0.0587, 0.0271, 0.7764], ["O", 0.2276, 0.7907, 0.6712], ["N", 0.9971, 0.1606, 0.9085], ["N", 0.9336, 0.0846, 0.756], ["Al", 0.5617, 0.8205, 0.79], ["O", 0.8461, 0.4884, 0.9137], ["O", 0.6568, 0.7573, 0.8649], ["N", 0.3338, 0.6436, 0.9535], ["N", 0.0058, 0.0106, 0.9584], ["O", 0.8625, 0.7647, 0.8175], ["O", 0.1556, 0.2289, 0.8634], ["N", 0.8832, 0.9907, 0.8477], ["Al", 0.1718, 0.0108, 0.9464], ["N", 0.925, 0.5147, 0.8208], ["O", 0.1666, 0.0307, 0.9092], ["O", 0.4292, 0.4605, 0.8639], ["O", 0.0091, 0.0959, 0.6546], ["N", 0.7887, 0.5926, 0.7722], ["N", 0.5493, 0.1093, 0.6842], ["N", 0.0543, 0.6752, 0.7622], ["Al", 0.2311, 0.4666, 0.935], ["Al", 0.7737, 0.0924, 0.7507], ["N", 0.5969, 0.578, 0.8106], ["Al", 0.1036, 0.843, 0.6557], ["N", 0.7816, 0.8665, 0.6234], ["O", 0.4904, 0.4761, 0.6225], ["O", 0.3012, 0.9881, 0.7226], ["Al", 0.3441, 0.9591, 0.6897], ["Si", 0.9738, 0.9139, 0.8352], ["N", 0.4685, 0.9908, 0.63], ["Si", 0.8248, 0.8912, 0.7487], ["Si", 0.9118, 0.302, 0.6322], ["Si", 0.4266, 0.3347, 0.6403], ["N", 0.6578, 0.356, 0.9598], ["O", 0.0807, 0.7245, 0.9128], ["N", 0.8422, 0.1392, 0.6187], ["Si", 0.0111, 0.4534, 0.8418], ["N", 0.178, 0.8904, 0.6211], ["O", 0.6931, 0.2831, 0.8735], ["N", 0.39, 0.6262, 0.7865], ["Si", 0.5242, 0.2549, 0.9371], ["O", 0.6202, 0.0146, 0.771], ["N", 0.5781, 0.8657, 0.8257], ["N", 0.9642, 0.871, 0.7556], ["Si", 0.2748, 0.5323, 0.7101], ["N", 0.9401, 0.8289, 0.6638], ["O", 0.5181, 0.9763, 0.9693], ["N", 0.2317, 0.1533, 0.7575], ["N", 0.228, 0.5366, 0.677], ["Si", 0.7199, 0.7035, 0.8926], ["Si", 0.1626, 0.1409, 0.6698], ["N", 0.1145, 0.3164, 0.9582], ["O", 0.4992, 0.2323, 0.7805], ["N", 0.089, 0.472, 0.7734], ["Al", 0.5344, 0.0092, 0.8942], ["Al", 0.6577, 0.0105, 0.9458], ["Si", 0.1024, 0.5745, 0.7452], ["Si", 0.7944, 0.7467, 0.6444], ["Si", 0.807, 0.3346, 0.731], ["Al", 0.5973, 0.5847, 0.8479], ["N", 0.8407, 0.1667, 0.9557], ["O", 0.4253, 0.2629, 0.7121], ["N", 0.7091, 0.3841, 0.7093], ["N", 0.8561, 0.4017, 0.6133], ["Al", 0.4104, 0.423, 0.7263], ["N", 0.0954, 0.4935, 0.9195], ["Si", 0.3676, 0.2677, 0.779], ["Si", 0.7478, 0.1671, 0.6841], ["Si", 0.4603, 0.4559, 0.9003], ["N", 0.3207, 0.627, 0.6304]]}, "definitions": "The barrier for holes is the channel's valence edge less the insulator's, and that for electrons is the insulator's conduction edge less the channel's. By our own rule, the glass's valence edge passes over one filled level for every 20 anions, which in oxides usually puts it 0.2 to 0.7 eV under the highest, and with nitrogen can put it further. Its conduction edge passes over up to as many empty levels that are spread over fewer than ten atoms.", "run_times": ["r²SCAN and HSE06 on the channel's crystal (4 atoms): 11 s on 16 vCPUs (Intel Xeon).", "melt, quench and vibrations of the glass with PET-MAD, 6 runs (133 atoms): 2,702 to 4,675 s each on 4 vCPUs (AMD EPYC).", "r²SCAN relaxation of the glass in the DFT code, 6 runs (133 atoms): 99 to 335 s each on 16 vCPUs (AMD EPYC, Intel Xeon).", "levels of the glass in the DFT code, once with HSE06 and twice with dielectric-dependent PBE0, 6 runs (133 atoms): 157 to 650 s each on 16 vCPUs (AMD EPYC, Intel Xeon).", "melt and quench of the insulator on the channel with PET-MAD, 10 runs (317 atoms): 841 to 2,036 s each on 16 vCPUs (AMD EPYC).", "r²SCAN relaxation of the stack in the DFT code, 10 runs (407 atoms): 365 to 685 s each on 16 vCPUs (AMD EPYC, Intel Xeon)."]}